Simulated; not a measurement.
{"title": "The binding of Mn–N pairs in Al", "host": {"structure": "face-centred cubic", "space_group": "Fm-3m (225)", "sites_in_the_supercell": 108, "its_shortest_side_Å": 12.0}, "method": "Plane-wave PAW DFT in VASP 6.6.1, at 0 K and with no zero-point energy, in one periodic supercell of the ideal crystal. The learned potential PET-MAD proposed starts, and r²SCAN relaxed them. PBEsol and RPBE are single points on those structures, scaled to each one's own volume, and might themselves prefer others. r²SCAN is corrected to a denser k-mesh, on which the other two ran self-consistently. All three share r²SCAN's correction for elastic images. Relaxations were at a fixed lattice, at 420 eV on a 2×2×2 shifted mesh. The pairs' began shaken, and any symmetry that they nearly ended with was then made exact. The guests' values are from final single points at 500 eV, on a 4×4×4 shifted mesh in r²SCAN, with Gaussian smearing of 0.2 eV extrapolated to none. The denser mesh is 6×6×6 shifted, with r²SCAN's density held, so VASP warns of its stress and forces, which aren't used. The potential relaxed 35 placings of the pair, and r²SCAN 3 of those: the nearest few, and the potential's lowest. So a lower form, or a bound one further apart, can have been missed. Sites are compared without the correction for images, with a replaced atom going to the bulk. Alone, Mn was relaxed with spin. The pairs were relaxed with spin, from one set of starting moments. A run with spin began with a few cycles of PBEsol+U, which aren't meant to converge, so that its moments started full. No value has a U.", "definitions": "A binding energy is the total energy of the two lone guests' cells, less that of the pair's cell and the perfect one, so it's positive where they attract. It's corrected for each cell's elastic energy with its periodic images, by point dipoles in an anisotropic continuum, from r²SCAN's stresses and stiffness in all three methods. Each guest is on the site that r²SCAN found lowest for it alone, of those listed as tried, and may shift in a pair. Only the lowest place of each sort is given, and another, such as a second kind of void, can lie within 0.03 eV. The host lacks only the atoms that the guests replace. No further vacancy, antisite or third guest takes part, and nothing precipitates, though any of those may lie far lower. Spins are collinear, with no spin–orbit coupling. A relaxation volume is that by which the free crystal would swell, and a moment is that in the atom's own sphere. A guest's neighbours are the host's atoms up to 0.35 Å beyond its nearest. A lone guest's offset of under 0.1 Å from its site may only be left from a shaken start.", "lab_check": "Pairs of a substitutional and an interstitial guest missed our mark against measurements. For O with Ti, V and Ta in Nb, r²SCAN binds too weakly by 0.19, 0.14 and 0.24 eV (27, 25 and 80%), so its mean error is 37% of their mean binding, where the mark was 30%. The signs and the order are right. Those measurements (Lauf and Altstetter, Acta Metall. 27, 1979) rest on a model of trapping in alloys of a few per cent. No other host, and no interstitial but O, was checked.", "known_errors": "The cell's size is probably the largest error. Going from 108 to 256 atoms moved r²SCAN's binding energy of the closest pair by 0.004 eV (2%) for Al–Al in Cu and 0.005 (10%) for Cu–Cu in Al, but by 0.08 (48%) for Ti–O in Al, whose greatest fell by 0.06 (60%). So one of under about 0.1 eV may be the cell's, even where the methods agree. Relaxing at the coarser settings can leave 0.02 eV, which is 20% of a weak binding of 0.1 eV. In five cases, denser meshes moved r²SCAN's by up to 0.024 eV (at most 14% of a case's largest), and the other two methods', with the shared correction, by up to 0.04 (at most 42%). In two, a higher cutoff with harder datasets moved them by up to 0.008 eV (5%). Those tests moved a lone guest's relaxation volume by up to 1.3 Å³ (20%). A harder search with the same potential, from another seed, found no lower pair in 6 of 6 cases. All these tests were in Al or Cu, but for one of the self-consistent mesh in Mo. Halving the smearing moves a binding energy by 0.005 eV on average (5% of a weak one), and by up to 0.025. No second code has repeated these values.", "host's_volume_per_atom_Å³": {"r²SCAN": 15.85, "PBEsol": 16.19, "RPBE": 16.76}, "lone_guests_in_r²SCAN": {"Mn": {"site": "in place of Al", "neighbours_Å": "12 Al at 2.78", "off_its_site_Å": 0.0, "Bader_charge": -0.35, "moment_μB": 3.26, "relaxation_volume_Å³": -4.8, "principal_elastic_dipoles_eV": [-2.8, -2.8, -2.8]}, "N": {"site": "between the sites", "other_sites_tried_eV_above_it": {"started in a vacancy of Al, but a host atom then left its own site": 0.78}, "neighbours_Å": "4 Al at 1.86", "Bader_charge": -2.46, "relaxation_volume_Å³": 10.8, "principal_elastic_dipoles_eV": [6.3, 6.3, 6.3]}}, "pairs": [{"distance_Å": 1.93, "binding_energy_eV": {"r²SCAN": -0.398, "PBEsol": -0.382, "RPBE": -0.388}, "of_which_the_corrections_eV": {"for_images": -0.009, "r²SCAN's_to_the_densest_mesh": 0.077}, "r²SCAN": {"shared_neighbours": 0, "host's_largest_move_Å": 0.13, "Mn": {"neighbours_Å": "3 Al at 2.69, 6 Al at 2.81", "off_its_site_Å": 0.16, "Bader_charge": -0.04, "moment_μB": 3.3}, "N": {"neighbours_Å": "3 Al at 1.84", "Bader_charge": -2.22, "moment_μB": 0.0}}}, {"distance_Å": 3.43, "binding_energy_eV": {"r²SCAN": -0.077, "PBEsol": -0.082, "RPBE": -0.079}, "of_which_the_corrections_eV": {"for_images": -0.01, "r²SCAN's_to_the_densest_mesh": 0.04}, "r²SCAN": {"shared_neighbours": 2, "host's_largest_move_Å": 0.16, "Mn": {"neighbours_Å": "2 Al at 2.73, 2 Al at 2.75, 1 Al at 2.76, 2 Al at 2.79, 1 Al at 2.82, 4 Al at 2.83", "off_its_site_Å": 0.08, "Bader_charge": -0.37, "moment_μB": 3.31}, "N": {"neighbours_Å": "1 Al at 1.84, 1 Al at 1.85, 2 Al at 1.86", "Bader_charge": -2.46, "moment_μB": 0.0}}}, {"distance_Å": 4.33, "binding_energy_eV": {"r²SCAN": 0.057, "PBEsol": 0.067, "RPBE": 0.051}, "of_which_the_corrections_eV": {"for_images": -0.01, "r²SCAN's_to_the_densest_mesh": 0.047}, "r²SCAN": {"shared_neighbours": 1, "host's_largest_move_Å": 0.16, "Mn": {"neighbours_Å": "1 Al at 2.69, 1 Al at 2.77, 8 Al at 2.78, 2 Al at 2.79", "off_its_site_Å": 0.01, "Bader_charge": -0.33, "moment_μB": 3.27}, "N": {"neighbours_Å": "2 Al at 1.85, 2 Al at 1.86", "Bader_charge": -2.46, "moment_μB": 0.0}}}], "greatest_binding_energy_of_these_eV": {"r²SCAN": 0.057, "PBEsol": 0.067, "RPBE": 0.051}, "the_methods'_agreement": {"the_closest_form": "repels in r²SCAN, PBEsol and RPBE", "each_method's_lowest_form": "attracts in r²SCAN, PBEsol and RPBE", "methods_that_prefer_another_form_than_r²SCAN's_by_over_0.02_eV": "none"}, "pairing_constant": {"about": "The number of pairs over the product of the lone guests' numbers, all three counted per host atom, in a dilute solution at equilibrium. It's summed over the listed forms that bind, each by its number of orientations, and has no vibrational or magnetic entropy, so it's good only to an order of magnitude at best. It's less sure where a lone guest rattles on its site, as F does in Cu, whose 24 orientations could as well count as one. The guests may not move fast enough to reach it.", "log10_at_100_°C": {"r²SCAN": 1.8, "PBEsol": 2.0, "RPBE": 1.8}, "log10_at_400_°C": {"r²SCAN": 1.5, "PBEsol": 1.6, "RPBE": 1.5}}, "atoms_near_r²SCAN's_lowest_pair_Å": "Mn 0.00 0.00 0.00; N -2.98 -1.00 -2.98; Al -1.92 -2.06 -4.06; Al -4.06 -2.06 -1.92; Al -4.06 0.06 -4.06; Al -1.90 0.07 -1.90; Al 1.96 0.00 1.96; Al 1.96 -1.96 0.00; Al 0.00 -1.96 1.96; Al 1.96 1.97 0.00; Al 0.00 1.97 1.96; Al -1.97 0.00 1.97; Al 1.97 0.00 -1.97; Al -1.96 -1.97 0.04; Al 0.04 -1.97 -1.96; Al -1.97 1.98 0.01; Al 0.01 1.98 -1.97; Al -1.98 2.02 -3.99; Al -3.99 2.02 -1.98; Al -1.99 -4.02 -1.99; Al -4.02 0.00 0.04; Al 0.04 0.00 -4.02; Al -1.99 0.00 -6.02; Al -6.02 0.00 -1.99; Al -4.00 -4.03 -4.00; Al -4.00 -2.00 -6.03; Al -6.03 -2.00 -4.00", "doubts": ["Some of these results are doubtful; see the notes after them."], "notes_on_the_results": {"doubts": ["At 3.43 and 4.33 Å, the correction to the densest mesh is over half the size of r²SCAN's binding energy, and a denser one could change it again. The methods share that mesh, so their agreement doesn't test it."]}, "run_times": ["a reference's energy against its size, by r²SCAN in VASP (1 atoms): 53 s on 32 vCPUs (AMD EPYC).", "a reference's energy against its size, by PBEsol in VASP (1 atoms): 31 s on 32 vCPUs (AMD EPYC).", "a reference's energy against its size, by RPBE in VASP (1 atoms): 35 s on 32 vCPUs (AMD EPYC).", "a relaxation by r²SCAN at the quick settings, in VASP, 11 runs (108 to 109 atoms): 159 to 2,076 s each on 32 vCPUs (AMD EPYC, Intel Xeon).", "the strained host, for its stiffness, by r²SCAN in VASP, 6 runs (1 atoms): 191 to 357 s each on 32 vCPUs (AMD EPYC).", "tests of the perfect cell for a distortion and a moment, by r²SCAN in VASP (108 atoms): 1,274 s on 32 vCPUs (AMD EPYC).", "a single point by r²SCAN at the final settings, and on a denser mesh with its density held, in VASP, 7 runs (108 to 109 atoms): 984 to 7,093 s each on 32 vCPUs (AMD EPYC, Intel Xeon).", "a search with the learned potential PET-MAD, 6 runs: 35 to 201 s each on 8 vCPUs (AMD EPYC, Intel Xeon).", "a single point by PBEsol at the final settings, in VASP, 6 runs (108 to 109 atoms): 220 to 10,892 s each on 32 vCPUs (AMD EPYC, Intel Xeon).", "a single point by RPBE at the final settings, in VASP, 6 runs (108 to 109 atoms): 363 to 9,485 s each on 32 vCPUs (AMD EPYC, Intel Xeon)."]}